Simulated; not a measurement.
{"formula": "Sr2NiSi", "space_group": "R3m", "property": "Bader charges", "method": {"name": "r²SCAN+rVV10, with Bader's analysis of the density", "program": "our DFT code", "known_error": "In our tests on over 100 crystals, our DFT code's and VASP's mean charges of an element differed by 0.01 e in the median, and by about 0.3 e at most, in perchlorates, where our DFT code's match a calculation with all the electrons."}, "notes": ["A Bader charge is not an oxidation state: in a salt it's usually smaller, and in an alloy it also counts how the atoms share the space.", "Our own script averages the atoms' charges, and gives any maximum of the density on a bond between two like atoms of a non-metal or metalloid to those atoms.", "Electrons between the atoms, as in an electride, count as an atom's unless the density has a maximum there."], "caution": "The crystal's structure or ground state is in some doubt; see the notes after the results.", "values": {"mean_charges_e": {"Sr": 0.91, "Ni": -0.88, "Si": -0.94}, "mean_basin_volumes_Å3": {"Sr": 35.3, "Ni": 22.2, "Si": 27.3}}, "structure": {"cell": {"a": 4.108, "c": 24.65}, "sites": [["Sr", "3a", 0, 0, 0], ["Sr", "3a", 0, 0, 0.1692], ["Ni", "3a", 0, 0, 0.4179], ["Si", "3a", 0, 0, 0.7513]], "relaxed_in": "r²SCAN+rVV10", "starting_structure": "a calculated one from the Alexandria database"}, "ground_state": {"method": "r²SCAN+rVV10", "program": "our DFT code", "energy_above_hull_meV_per_atom": 61, "magnetic_order": "ferromagnetic", "kind_of_order_is_decided_in_this_method": false}, "notes_on_the_results": {"notes": ["The remaining notes are on the crystal's structure and ground state.", "The magnetic order is undecided, since the lowest states are too close to rank with confidence. DFT often gives a metal weak moments that the real one lacks, so this one's may not be real."]}, "run_times": {"this_property": ["Our DFT code, r²SCAN+rVV10 single point with Bader charges (4 atoms, 2,048 k-points, spin-polarised): 50 s on 16 vCPUs (AMD EPYC)."]}}